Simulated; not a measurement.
{"formula": "MgCdO2", "space_group": "R3m", "property": "second-order optical susceptibility", "method": {"name": "r²SCAN perturbation theory to third order, for the electrons at low frequency with the ions held", "program": "The DFT code, with our own scripts for the figures over directions", "known_error": "In our tests on CdTe, ZnGeP₂, GaAs and ZnO, whose gaps in r²SCAN are under 1.5 eV, the largest entries were 1.2, 1.2, 1.35 and 3.2 times those measured with infrared light (ZnO's by Zu et al., arXiv:2304.14532), and a smaller entry was far rougher."}, "notes": ["The response has local fields but no excitons, and keeps r²SCAN's own gap, which is about 1.2 eV on its k-mesh, though a mesh can miss the band edges.", "d is half of χ⁽²⁾, in Voigt's notation with x along a and z along c. Symmetry, and Kleinman's at low frequency, gives the entries that aren't listed, and all change sign in the inverted crystal.", "A powder's d is Kurtz and Perry's root mean square over orientations, which ignores phase matching. The largest d is a size, without its sign.", "Miller's ratio is the powder's d over the cube of the mean linear susceptibility.", "The remaining notes are on the crystal's structure and ground state.", "The gap of an oxide of Zn, Cd, In or tetravalent Sn in r²SCAN is often half the real one."], "caution": "The crystal's structure or ground state is in some doubt; see the notes after the results.", "values": {"powder_d_pm_per_V": 18.7, "largest_d_with_pump_and_harmonic_polarised_alike_pm_per_V": 26.7, "light_polarised_for_that_d": "at θ = 61° from z and φ = −30° from x", "d_pm_per_V": {"d22": -15.3, "d31": -13.7, "d33": -11.0}, "refractive_indices_for_light_polarised": {"across c": 1.999, "along c": 1.994}, "miller_ratio_pm_per_V": 0.701}, "structure": {"cell": {"a": 3.37, "c": 17.02}, "sites": [["Mg", "3a", 0, 0, 0], ["Cd", "3a", 0, 0, 0.4965], ["O", "3a", 0, 0, 0.3676], ["O", "3a", 0, 0, 0.8858]], "relaxed_in": "r²SCAN", "starting_structure": "a calculated one from the Alexandria database"}, "ground_state": {"method": "r²SCAN", "program": "dft", "energy_above_hull_meV_per_atom": 153, "magnetic_order": "none"}, "notes_on_the_results": {"notes": ["The remaining notes are on the crystal's structure and ground state.", "Another structure of this formula, one from OQMD in space group R-3m, lies 95 meV per atom below the crystal."]}, "run_times": {"this_property": ["r²SCAN DFPT Raman tensors and χ⁽²⁾ with their ground state (4 atoms, 7×7×7 k-mesh, 13×13×13 k-mesh for the density and further k-points of its own for the field's response): 1.8 min on 16 vCPUs (AMD EPYC)."]}}